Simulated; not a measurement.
{"subject": "Segregation of Al in place of Ru to the Σ9 (221)[1-10] symmetric tilt boundary of RuAl (CsCl type)", "series": ["Guests in place of Ru at the Σ9 (221)[1-10] symmetric tilt boundary of RuAl (CsCl type), in which the guest changes", "Al in place of Ru at the grain boundaries of RuAl (CsCl type), in which the boundary changes"], "method": "Plane-wave PAW r²SCAN, at a cutoff of 450 eV, with no spin–orbit coupling, zero-point energy or entropy. The periodic cell has 144 sites and one guest for every 0.80 nm² of the boundary, 8.9 Å from its images. Its size is fixed, and its second boundary, whose atoms are held, is 12.2 Å away. The learned potential PET-MAD proposed forms at the boundary from 36 starts. r²SCAN relaxed 4 of those forms, mostly the likeliest to be lowest. The perfect crystal, in a cell of 128 sites, was searched likewise. A guest beside a vacancy wasn't tried, and a large one may lie lower there. Relaxations ran to 0.015 eV/Å, looser than the program's default, on 5 k-points with a Gaussian smearing of 0.25 eV. Each energy is a single point on 30 k-points, at a smearing of 0.15 eV, with a search for lower electronic states, extrapolated to no smearing. In those the program solves a few k-points and interpolates to the rest, which isn't its default, and the search's trials take a coarser mesh. The other cells' meshes are about as dense. The other methods are such single points on r²SCAN's lowest structures, scaled to their own volume of RuAl: PBEsol (360 eV, lengths × 0.9975) and RPBE (360 eV, lengths × 1.0131). Neighbours are an element's atoms up to 1.25 times as far as its nearest. A segregation energy is a form's energy less that of the guest's lowest form in the perfect crystal, so a negative one means that the boundary binds it. The perfect crystal's lowest form was also relaxed in r²SCAN in a cell of 432 sites. That changes its lowest energy by -0.13 eV in r²SCAN, and the segregation energies count from there. PBEsol and RPBE take r²SCAN's change. Whether the guest would dissolve or precipitate isn't tested.", "known_errors": "In our tests on 6 cases in conducting compounds, twice the area moved the lowest segregation energy by 0.03 eV on average (3% of the mean size, and at most 0.05 eV), and the change in the work of separation by 0.02 eV on average (2% of the mean size, and at most 0.03 eV). Harder searches on other potentials found a form over 0.05 eV lower, in the bulk or at the boundary, in 1 of 20 random cases, and on the faces in 1 of 20. The wider cells were of NiAl, RuAl and TiN, the searches were in those, ZrN and TaN, and neither had a silicide or an antisite. ", "lab_check": "Too few measurements could be compared to pass or fail our segregation energies in conducting compounds. Against the only one, a loosely measured free energy in NiAl, r²SCAN bound the guest too strongly, by 438% of the measured size.", "clean_boundary": {"method": "r²SCAN", "crystal": "CsCl type", "sigma": 9, "disorientation_deg": 38.94, "energy_J_m2": 1.582, "excess_volume_A": 0.28, "work_of_separation_J_m2": 3.98, "roomiest_hole_radius_A": 2.03, "roomiest_hole_radius_in_the_bulk_A": 1.67, "repeat_in_coincidence_cells": 1, "found_by": "A search of 1,009 trials on interatomic potentials, ranked by the learned PET-MAD, varied the grains' slide, the boundary's number of atoms and its repeat, at the crystal's composition. r²SCAN relaxed the lowest candidates, and this is the lowest of those that ended soundly, or the simplest that ties with it. Another form lies within 3% of its energy."}, "in_the_perfect_crystal": [{"form": "in place of Ru", "r²SCAN": {"site_without_the_guest": {"neighbours": "8 Al at a mean 2.58 Å and 6 Ru at a mean 2.98 Å", "Voronoi_volume_A3": 13.3}, "guest_to_neighbours_A": {"Al": [2.72, 2.72, 2.72, 2.72, 2.72, 2.72, 2.72, 2.72], "Ru": [2.88, 2.88, 2.88, 2.88, 2.88, 2.88]}, "guest_Voronoi_volume_A3": 14.4, "largest_move_of_the_host_A": 0.14, "guest_Bader_charge_e": 0.66}}], "at_the_boundary": [{"form": "in place of Ru, 1.3 Å from the plane", "such_places_per_nm2": 7.49, "r²SCAN": {"site_without_the_guest": {"neighbours": "7 Al at a mean 2.64 Å and 5 Ru at a mean 2.82 Å", "Voronoi_volume_A3": 13.8}, "guest_to_neighbours_A": {"Ru": [2.44, 2.67, 2.72, 2.72], "Al": [2.52, 2.67, 2.72, 2.88, 2.88, 2.89, 2.89]}, "guest_Voronoi_volume_A3": 14.9, "largest_move_of_the_host_A": 0.43, "guest_Bader_charge_e": 1.49, "segregation_energy_eV": -0.7}}, {"form": "in place of Ru, 2.9 Å from the plane", "such_places_per_nm2": 7.49, "r²SCAN": {"site_without_the_guest": {"neighbours": "8 Al at a mean 2.68 Å and 6 Ru at a mean 2.94 Å", "Voronoi_volume_A3": 14.0}, "guest_to_neighbours_A": {"Ru": [2.63, 2.64, 2.69, 2.94, 2.94, 3.02], "Al": [2.7, 2.71, 2.71, 2.73, 2.78, 2.78, 2.8]}, "guest_Voronoi_volume_A3": 14.6, "largest_move_of_the_host_A": 0.33, "guest_Bader_charge_e": 1.28, "segregation_energy_eV": -0.54}}, {"form": "off its site, 1.4 Å from the plane, with one Ru site (the tightest) left empty 1.6 Å away", "such_places_per_nm2": 7.49, "r²SCAN": {"site_without_the_guest": {"neighbours": "7 Al at a mean 2.52 Å and 6 Ru at a mean 3.03 Å", "Voronoi_volume_A3": 13.3}, "guest_off_that_site_A": 1.64, "guest_to_neighbours_A": {"Ru": [2.34, 2.56, 2.56, 2.77, 2.77], "Al": [2.44, 2.58, 2.58, 2.65]}, "guest_Voronoi_volume_A3": 14.6, "largest_move_of_the_host_A": 0.93, "guest_Bader_charge_e": 1.72, "segregation_energy_eV": 0.09}}, {"form": "in place of Ru, on the plane (the roomiest site)", "such_places_per_nm2": 3.75, "r²SCAN": {"site_without_the_guest": {"neighbours": "8 Al at a mean 2.62 Å and 6 Ru at a mean 3.06 Å", "Voronoi_volume_A3": 14.1}, "guest_to_neighbours_A": {"Al": [2.68, 2.68, 2.8, 2.8, 2.86, 2.87, 2.9, 2.9], "Ru": [2.76, 2.77, 3.05, 3.05, 3.06, 3.06]}, "guest_Voronoi_volume_A3": 15.7, "largest_move_of_the_host_A": 0.24, "guest_Bader_charge_e": 0.7, "segregation_energy_eV": 0.46}}], "lowest_form": {"segregation_energy_eV": {"r²SCAN": -0.7, "PBEsol": -0.78, "RPBE": -0.72}, "agreement": "The methods agree on the sign. In r²SCAN, PBEsol and RPBE the boundary binds the guest. They span 0.08 eV, or 10% of the largest."}, "cohesion": {"method": "The cell is parted at the weakest cut that was found for the clean boundary (others may be as weak) by 13 Å of vacuum, with a dipole correction, and relaxed. The change in the work of separation is the guest's energy on the faces less that in its lowest form at the boundary (Rice and Wang's measure), so a positive one strengthens it and a negative one embrittles it. This is ideal brittle parting, with no plasticity, and it matters only as far as the guest gathers there. r²SCAN relaxed 4 of the potential's forms on the faces.", "lab_check": "Too few measurements could be compared to pass or fail our changes to cohesion in conducting compounds. r²SCAN had the right sign for 0 of 2 guests that mechanical tests find to strengthen NiAl's boundaries, or for 2 of 2 with the guest left where the cut finds it. No other compound was checked.", "doubts": ["Some of these results are doubtful; see the notes after them."], "with_the_guest_in_its_lowest_form_on_or_just_under_either_face": {"form": "0.6 Å beyond the outermost plane of a face that ends in Al and Ru, with one Ru site left empty 2.9 Å away", "r²SCAN": {"site_without_the_guest": {"neighbours": "4 Al at a mean 2.55 Å and 3 Ru at a mean 2.75 Å"}, "guest_off_that_site_A": 2.92, "guest_to_neighbours_A": {"Ru": [2.45, 2.45, 2.46], "Al": [2.7, 3.05, 3.07]}, "largest_move_of_the_host_A": 0.22, "guest_Bader_charge_e": 1.36, "change_in_work_function_eV": -0.03, "segregation_energy_eV": -2.04}, "change_in_work_of_separation_eV_per_guest": {"r²SCAN": -1.35, "PBEsol": -2.05, "RPBE": -1.55}, "at_this_coverage": {"r²SCAN": {"J_m2": -0.27, "percent_of_the_clean_work": -6.8}}, "agreement": "The methods agree on the sign. In r²SCAN, PBEsol and RPBE it lowers the work of separation of the boundary. They span 0.70 eV, or 34% of the largest."}, "with_the_guest_left_where_that_cut_finds_it": {"form": "1.0 Å beyond the outermost plane of a face that ends in Al and Ru, with one Ru site left empty on the other face", "r²SCAN": {"site_without_the_guest": {"neighbours": "4 Al at a mean 2.55 Å and 3 Ru at a mean 2.75 Å"}, "guest_to_neighbours_A": {"Ru": [2.37, 2.38], "Al": [2.85, 2.86, 3.1]}, "largest_move_of_the_host_A": 0.21, "guest_Bader_charge_e": 1.11, "change_in_work_function_eV": -0.21, "segregation_energy_eV": -1.55}, "change_in_work_of_separation_eV_per_guest": {"r²SCAN": -0.86, "PBEsol": -1.42, "RPBE": -0.99}, "at_this_coverage": {"r²SCAN": {"J_m2": -0.17, "percent_of_the_clean_work": -4.3}}, "agreement": "The methods agree on the sign. In r²SCAN, PBEsol and RPBE it lowers the work of this parting, which isn't the easiest. They span 0.56 eV, or 39% of the largest."}, "notes_on_the_results": {"doubts": ["In r²SCAN, PBEsol and RPBE, on the faces, the cell without the guest is magnetic, and the guest can change its moments.", "So its faces are metastable, and the value of a guest that disturbs them is unsure by up to about 0.4 eV."]}}, "structure": {"about": "The lowest form at the boundary, relaxed in r²SCAN, in Å, from the guest outwards. The boundary is normal to z.", "cell": [[6.328, 6.328, 0.0], [-6.328, 6.328, 0.0], [0.0, 0.0, 24.43]], "atoms": "Al 0.00 0.00 0.00; Ru 0.00 0.26 2.42; Al 0.00 -1.95 -1.60; Al 0.00 2.39 1.20; Ru 0.00 -2.43 1.11; Ru -2.05 -0.38 -1.75; Ru 2.05 -0.38 -1.75; Al 0.00 1.04 -2.52; Al -2.16 1.83 -0.52; Al 2.16 1.83 -0.52; Al -2.14 -1.08 1.61; Al 2.14 -1.08 1.61; Ru 0.00 3.15 -1.01; Ru -2.08 -3.16 -1.03; Ru 2.09 -3.16 -1.03; Al -2.12 1.78 2.86; Al 2.12 1.78 2.86; Ru 0.00 -1.08 -3.95; Ru -4.17 0.20 -0.07; Ru 4.18 0.20 -0.07; Al 0.00 -1.82 3.83; Ru -2.09 2.43 -2.98; Ru 2.10 2.43 -2.98; Ru -2.11 3.86 1.18; Ru 2.11 3.86 1.18; Al 0.00 -4.56 -0.51; Al -2.11 -3.96 1.17; Al 2.11 -3.96 1.17; Ru 0.00 3.19 3.39; Ru -2.12 -0.35 4.22; Ru 2.13 -0.35 4.22; Al -2.11 -2.47 -3.49; Al 2.11 -2.47 -3.49; Al -4.21 -1.86 -1.47; Al 4.21 -1.86 -1.47; Al -2.10 0.30 -4.37; Al 2.11 0.30 -4.37; Ru -4.29 0.22 2.45; Ru 4.29 0.22 2.45; Ru 0.00 -3.94 -3.02; Al 0.00 1.07 4.86; Al -4.21 1.05 -2.50; Al 4.21 1.05 -2.50; Ru -2.10 -3.15 3.37; Ru 2.11 -3.15 3.37; Al 0.00 3.88 -3.48; Ru 0.00 1.74 -4.94; Al 0.00 -4.47 2.85; Al 0.00 5.26 1.02; Ru -4.21 -1.08 -3.92; Ru 4.22 -1.08 -3.92; Al -4.20 -1.86 3.84; Al 4.20 -1.86 3.84; Ru 0.00 5.95 -1.79; Ru -2.11 2.45 5.36; Ru 2.11 2.45 5.36; Al 0.00 -3.14 -5.50; Ru 0.00 -1.06 6.29; Al 0.00 -0.40 -6.41; Al -4.21 1.07 4.87; Al 4.22 1.07 4.87; Ru -2.11 -1.77 -5.95; Ru 2.11 -1.77 -5.95; Ru 0.00 -3.87 5.34; Al -2.11 -2.44 5.83; Al 2.11 -2.44 5.83; Al -2.11 3.18 -5.48; Al 2.11 3.18 -5.48; Ru -4.21 1.73 -4.94; Ru 4.22 1.73 -4.94; Al 0.00 3.89 5.84; Al -2.11 0.31 6.76; Al 2.11 0.31 6.76; Ru 0.00 5.97 4.11; Ru -2.11 1.05 -6.87; Ru 2.11 1.05 -6.87; Al 0.00 -6.06 -4.40; Ru 0.00 4.55 -5.95; Ru 0.00 1.76 7.29; Ru -4.22 -1.06 6.29; Ru 4.22 -1.06 6.29; Al -4.22 -0.40 -6.40; Al 4.22 -0.40 -6.40; Al 0.00 2.42 -7.36; Al 0.00 -3.13 7.84; Ru 0.00 -2.47 -8.10; Al -2.11 -3.90 -7.36; Al 2.11 -3.90 -7.36; Ru -4.22 1.75 7.30; Ru 4.22 1.75 7.30; Ru 0.00 -5.28 -6.88; Al -2.11 -0.96 -8.39; Al 2.11 -0.96 -8.39; Al -2.11 3.20 7.85; Al 2.11 3.20 7.85; Ru -2.11 -1.76 8.31; Ru 2.11 -1.76 8.31; Al 0.00 -0.38 8.76; Ru 0.00 0.32 -8.85; Al 0.00 -6.02 6.74; Ru -2.10 3.86 -8.10; Ru 2.11 3.86 -8.10; Ru 0.00 4.57 8.31; Ru -2.11 1.06 9.24; Ru 2.11 1.06 9.24; Al -4.22 -0.39 8.76; Al 4.22 -0.39 8.76; Al -2.11 1.69 -9.36; Al 2.11 1.69 -9.36; Ru -4.22 0.32 -8.85; Ru 4.22 0.32 -8.85; Al 0.00 5.37 -8.39; Al 0.00 2.43 9.72; Ru 0.00 3.29 -9.77; Ru -2.11 -3.04 -9.77; Ru 2.11 -3.04 -9.77; Al 0.00 -4.64 -9.36; Ru 0.00 -5.27 9.24; Al -2.11 -3.90 9.72; Al 2.11 -3.90 9.72; Ru 0.00 -2.46 10.46; Al -2.11 -0.96 10.75; Al 2.11 -0.96 10.75; Al 0.00 1.14 -11.03; Al 0.00 -1.77 -11.03; Ru 0.00 0.32 11.21; Ru -2.11 -0.37 -11.03; Ru 2.11 -0.37 -11.03; Ru -2.11 3.87 10.46; Ru 2.11 3.87 10.46; Al -4.22 1.14 -11.03; Al 4.22 1.14 -11.03; Al -4.22 -1.77 -11.03; Al 4.22 -1.77 -11.03; Ru -4.22 0.32 11.21; Ru 4.22 0.32 11.21; Al 0.00 5.37 10.75; Al -2.11 1.69 11.73; Al 2.11 1.69 11.73; Ru 0.00 5.96 -11.03; Ru 0.00 3.29 12.13; Al 0.00 -4.64 11.73; Ru -2.11 -3.04 12.13; Ru 2.11 -3.04 12.13"}, "run_times": ["relaxations with the learned potential PET-MAD, which propose the guest's sites, 3 runs (128 to 144 atoms): 125 to 239 s each on 16 vCPUs (AMD EPYC).", "r²SCAN relaxation, 10 runs (128 to 144 atoms): 70 to 568 s each on 8 vCPUs (AMD EPYC, Intel Xeon).", "r²SCAN single point, with a search for lower electronic states, in the DFT code, 5 runs (128 to 144 atoms): 162 to 839 s each on 16 vCPUs (AMD EPYC).", "r²SCAN single point, with a search for lower electronic states, in the DFT code, 5 runs (128 to 144 atoms): 28 to 94 s each on one H200.", "PBEsol stresses of the perfect crystal, for its lattice, in the DFT code (2 atoms): 5 s on 16 vCPUs (AMD EPYC).", "PBEsol single point, with a search for lower electronic states, in the DFT code, 4 runs (128 to 144 atoms): 17 to 43 s each on one H200.", "RPBE stresses of the perfect crystal, for its lattice, in the DFT code (2 atoms): 5 s on 16 vCPUs (AMD EPYC).", "RPBE single point, with a search for lower electronic states, in the DFT code, 3 runs (128 to 144 atoms): 17 to 45 s each on one H200.", "RPBE single point, with a search for lower electronic states, in the DFT code, 2 runs (128 to 144 atoms): 21 to 30 s each on one H100.", "PBEsol single point, with a search for lower electronic states, in the DFT code, 2 runs (144 atoms): 277 to 345 s each on 16 vCPUs (AMD EPYC).", "RPBE single point, with a search for lower electronic states, in the DFT code, 2 runs (144 atoms): 305 s each on 16 vCPUs (AMD EPYC).", "r²SCAN relaxation, 4 runs (144 atoms): 449 to 487 s each on 16 vCPUs (AMD EPYC).", "r²SCAN relaxation (144 atoms): 24 s on one H200.", "r²SCAN relaxation, 3 runs (144 to 432 atoms): 12 to 22 s each on one H100.", "r²SCAN single point, with a search for lower electronic states, in the DFT code, 4 runs (128 to 432 atoms): 33 to 202 s each on one H100.", "PBEsol single point, with a search for lower electronic states, in the DFT code (144 atoms): 43 s on one H100."]}